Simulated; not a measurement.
{"formula": "KNaThF6", "space_group": "P-3", "property": "band gap", "method": {"name": "HSE06, without phonons or spin–orbit coupling, but for the values that name the coupling", "program": "dft"}, "notes": ["HSE06's band edges were sought on its k-mesh, at points where the ground state's bands lie at or near their edges, and where its own levels pointed to a narrower gap. So a place that symmetry doesn't fix is usually taken from those bands, and is only rough.", "The change that spin–orbit coupling makes to the gap is from HSE06 made self-consistent with it.", "Coordinates of k are in the reciprocal axes of the conventional cell."], "structure": {"cell": {"a": 6.288, "c": 7.864}, "sites": [["K", "2d", "1/3", "2/3", 0.1096], ["Na", "2c", 0, 0, 0.2657], ["Th", "2d", "1/3", "2/3", 0.6234], ["F", "6g", 0.0774, 0.3875, 0.4011], ["F", "6g", 0.1052, 0.381, 0.8247]], "relaxed_in": "r²SCAN", "starting_structure": "a measured one from the Crystallography Open Database"}, "values": {"band_gap_eV": 9.31, "gap_type": "indirect", "valence_top_at": "near k = (0.24, 0.3, 0.44)", "conduction_bottom_at": "Γ", "least_direct_gap_eV": 9.35, "least_direct_gap_at": "Γ", "band_gap_with_spin_orbit_eV": 9.15, "least_direct_gap_with_spin_orbit_eV": 9.18}, "ground_state": {"method": "r²SCAN", "program": "dft", "energy_above_hull_meV_per_atom": 0, "band_gap_eV": 7.45, "band_gap_with_spin_orbit_eV": 7.34, "magnetic_order": "none"}, "notes_on_the_results": {"on_the_method": {"known_error": "In our tests on 19 halides to which it gave over 6 eV, HSE06 was 2 eV narrower than the measured gap on average."}}, "run_times": {"this_property": ["HSE06 single point with band energies, 2 runs (18 atoms, 18 k-points): 17 s (bands at 3 k-points) and 18 s (bands at 2 k-points) on 16 vCPUs (AMD EPYC).", "HSE06+SOC single point with band energies (18 atoms, 18 k-points, bands at 2 k-points): 2.2 min on 16 vCPUs (AMD EPYC).", "Together these used 44 vCPU-minutes."]}}